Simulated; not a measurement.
{"formula": "Ti5MnRu6", "space_group": "Immm", "property": "plasma frequency and Fermi velocity", "method": {"name": "r²SCAN", "program": "The DFT code and BoltzTraP2 26.3.1", "known_error": "In our tests on 28 metals, its plasma frequencies missed the measured ones by 13% in the median and were mostly too high, most of all in the magnets Fe and FeSn, at 1.7 and 2.6 times the measured."}, "notes": ["The sums over the Fermi surface are at 300 K, without spin–orbit coupling. The plasma frequency is Drude's, unscreened. All electrons are taken to have one mean free path λ, which isn't calculated. Correlations that make electrons heavier are left out.", "These are the figures of the magnetic order that is given, and can change much with that order.", "The remaining notes are on the crystal's structure and ground state.", "r²SCAN can give a metal moments that are too large, or that the real one lacks, and can choose the wrong order."], "caution": "Some of these results are doubtful; see the notes after them.", "values": {"plasma_frequency_eV": 3.9, "rms_fermi_velocity_1e5_m_per_s": 3.96, "resistivity_times_mean_free_path_1e-16_ohm_m2": 16.0, "lowest_plasma_frequency_eV": 3.68, "highest_plasma_frequency_eV": 4.01, "resistivity_times_mean_free_path_along_best_axis_1e-16_ohm_m2": 14.5, "resistivity_times_mean_free_path_along_worst_axis_1e-16_ohm_m2": 18.5, "spin_polarisation_of_current_percent": -26}, "structure": {"cell": {"a": 4.32, "b": 6.133, "c": 12.944}, "sites": [["Ti", "2a", 0, 0, 0], ["Ti", "4i", 0, 0, 0.3388], ["Ti", "4j", 0.5, 0, 0.1682], ["Mn", "2d", 0.5, 0, 0.5], ["Ru", "4h", 0, 0.2558, 0.5], ["Ru", "8l", 0, 0.2481, 0.1681]], "relaxed_in": "r²SCAN", "starting_structure": "a calculated one from the Alexandria database"}, "ground_state": {"method": "r²SCAN", "program": "dft", "energy_above_hull_meV_per_atom": 4, "magnetic_order": "ferromagnetic"}, "notes_on_the_results": {"notes": ["The plasma frequency is 4.01 eV along b, 4.00 along a and 3.68 along c, with a root mean square of 3.90.", "The resistivity times λ is 14.5 × 10⁻¹⁶ Ω m² along a, 15.4 along b and 18.5 along c, with a harmonic mean of 16.0.", "The mean plasma frequency is 2.37 eV for the majority spin and 3.10 eV for the minority spin, which add in squares. In these sums the two spins have 0.42 and 0.11 states per eV and atom, with root-mean-square velocities of 2.71 and 6.84 × 10⁵ m/s. With one relaxation time, the current's spin polarisation is 26%, in favour of the minority spin.", "A check of the slopes at some points suggests that the interpolation makes the plasma frequency about 3% too low."]}, "run_times": {"this_property": ["r²SCAN single point with band energies, 42 runs (12 atoms, 576 k-points, spin-polarised): from 21 s (bands at 77 k-points) to 80 s (bands at 489 k-points) on 16 vCPUs, summing to 28 min.", "BoltzTraP2, band interpolation and Boltzmann transport, 4 runs (12 atoms): from 7 s (13 bands, 77 irreducible k-points) to 21 s (14 bands, 1,331 irreducible k-points) on 4 vCPUs (AMD EPYC), summing to 50 s.", "BoltzTraP2, band interpolation and Boltzmann transport, 2 runs (12 atoms, 14 bands): 62 s (4,063 irreducible k-points) and 6.9 min (10,774 irreducible k-points) on 32 vCPUs (AMD EPYC).", "Together these used 12 vCPU-hours."]}}